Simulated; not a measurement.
{"formula": "La2Ir12P7", "space_group": "P-6", "property": "plasma frequency and Fermi velocity", "method": {"name": "r²SCAN", "program": "The DFT code and BoltzTraP2 26.3.1", "known_error": "In our tests on 28 metals, its plasma frequencies missed the measured ones by 13% in the median and were mostly too high, most of all in the magnets Fe and FeSn, at 1.7 and 2.6 times the measured."}, "notes": ["BoltzTraP2 interpolated the bands from 578 irreducible k-points. The sums over the Fermi surface are at 300 K, without spin–orbit coupling. The plasma frequency is Drude's, unscreened. All electrons are taken to have one mean free path λ, which isn't calculated. Correlations that make electrons heavier are left out."], "values": {"plasma_frequency_eV": 1.85, "rms_fermi_velocity_1e5_m_per_s": 1.92, "resistivity_times_mean_free_path_1e-16_ohm_m2": 32.4, "lowest_plasma_frequency_eV": 1.73, "highest_plasma_frequency_eV": 2.07, "resistivity_times_mean_free_path_along_best_axis_1e-16_ohm_m2": 25.3, "resistivity_times_mean_free_path_along_worst_axis_1e-16_ohm_m2": 37.6}, "structure": {"cell": {"a": 9.682, "c": 3.955}, "sites": [["La", "1a", 0, 0, 0], ["La", "1d", "1/3", "2/3", 0.5], ["Ir", "3j", 0.1147, 0.3964, 0], ["Ir", "3j", 0.4013, 0.2278, 0], ["Ir", "3k", 0.0495, 0.7866, 0.5], ["Ir", "3k", 0.5111, 0.0556, 0.5], ["P", "1e", "2/3", "1/3", 0], ["P", "3j", 0.0731, 0.6182, 0], ["P", "3k", 0.266, 0.0478, 0.5]], "relaxed_in": "r²SCAN", "starting_structure": "a calculated one from the Alexandria database"}, "ground_state": {"method": "r²SCAN", "program": "dft", "energy_above_hull_meV_per_atom": 78, "magnetic_order": "none"}, "notes_on_the_results": {"notes": ["The plasma frequency is 1.73 eV in the ab plane and 2.07 along c, with a root mean square of 1.85. On their own k-mesh, these sums have 0.54 states per eV and atom at the Fermi level.", "The resistivity times λ is 37.6 × 10⁻¹⁶ Ω m² in the ab plane and 25.3 along c, with a harmonic mean of 32.4."]}, "run_times": {"this_property": ["r²SCAN single point with band energies, 7 runs (21 atoms, 160 k-points): from 9 s (bands at 35 k-points) to 2.6 min (bands at 320 k-points) on 16 vCPUs, summing to 8.4 min.", "BoltzTraP2, band interpolation and Boltzmann transport, 4 runs (21 atoms, 7 bands): from 3 s (216 irreducible k-points) to 6 s (578 irreducible k-points) on 4 vCPUs (Intel Xeon), summing to 18 s.", "Together these used 2.3 vCPU-hours."]}}